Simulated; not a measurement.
{"formula": "MgCrRh6", "space_group": "P4/mmm", "property": "magnetic ordering temperature, exchange couplings and magnons", "method": {"name": "r²SCAN linear response, with a classical Monte Carlo", "program": "The DFT code and UppASD 6.0.2"}, "notes": ["The spins are turned slightly, with all the electrons free to relax, and the energy is mapped on E = −Σ J e·e over pairs of unit vectors, so a positive J favours parallel spins.", "The Curie–Weiss temperature is much rougher than an ordering temperature, and can have the wrong sign where couplings compete.", "A coupling's neighbours are the number of such pairs that an atom of its first site has, on average.", "The remaining notes are on the crystal's structure and ground state.", "r²SCAN puts the magnetic metals Cr, Fe and Co too low in energy beside many of their compounds, so one that has been made can seem unstable, most of all where that element is among its competing phases.", "r²SCAN can give a metal moments that are too large, or that the real one lacks, and can choose the wrong order."], "caution": "Some of these results are doubtful; see the notes after them.", "structure": {"cell": {"a": 3.808, "c": 7.65}, "sites": [["Mg", "1a", 0, 0, 0], ["Cr", "1b", 0, 0, 0.5], ["Rh", "1c", 0.5, 0.5, 0], ["Rh", "1d", 0.5, 0.5, 0.5], ["Rh", "4i", 0, 0.5, 0.2587]], "relaxed_in": "r²SCAN", "starting_structure": "a calculated one from the Alexandria database"}, "values": {"neel_temperature_K": 388, "mean_field_temperature_K": 578, "curie_weiss_temperature_K": 413, "model_keeps_the_order": true, "magnon_bandwidth_meV": 343, "fastest_magnon_speed_km_per_s": 37, "mean_spins_with_what_they_induce_μB": {"Cr": 1.66}, "chief_couplings": [{"pair": "Cr–Cr", "distance_Å": 3.81, "neighbours": 4, "spins": "opposed", "J_meV": -9.1}, {"pair": "Cr–Cr", "distance_Å": 5.39, "neighbours": 4, "spins": "parallel", "J_meV": 31.9}, {"pair": "Cr–Cr", "distance_Å": 7.62, "neighbours": 4, "spins": "parallel", "J_meV": -3.8}, {"pair": "Cr–Cr", "distance_Å": 7.65, "neighbours": 2, "spins": "parallel", "J_meV": -3.9}, {"pair": "Cr–Cr", "distance_Å": 8.51, "neighbours": 8, "spins": "opposed", "J_meV": 1.5}, {"pair": "Cr–Cr", "distance_Å": 10.79, "neighbours": 8, "spins": "parallel", "J_meV": 1.4}]}, "ground_state": {"method": "r²SCAN", "program": "dft", "energy_above_hull_meV_per_atom": 27, "magnetic_order": "antiferromagnetic"}, "notes_on_the_results": {"notes": ["In this calculation it is a metal.", "All of one atom's couplings add up to: Cr +149 meV. In such a sum each counts as positive where it favours this order. The model fades them out between 12 and 24 Å, and each sum is of the faded ones, though the chief couplings are given whole. In the model, parallel spins lie 21 meV per spin above this order, with the structure held.", "In the model this order is stable against every small turn, so no spiral, canting or other order lies lower.", "The magnons are from linear spin-wave theory without anisotropy. The long waves' speed in the slowest direction couldn't be settled. The higher magnons would be broadened by the electrons' spin flips.", "The response is on a k-mesh of 567 points, with a smearing of 0.1 eV.", "A metal's distant couplings converge slowly. In our test on 142 metals of up to 16 atoms, by the force theorem, a k-mesh 1.5 times as fine, with the couplings faded out by 36 Å, changed the mean-field temperature by a median 1%. It changed those stiffnesses and magnon speeds that we would give as values by a median 3%, and one in ten by over 14%, and it reversed the order's stability against small turns in 9 of the metals."]}, "run_times": {"this_property": ["r²SCAN single point (16 atoms, 64 k-points, spin-polarised, light settings): 13 s on 4 vCPUs (AMD EPYC).", "r²SCAN single point with exchange couplings (16 atoms, 567 k-points, spin-polarised): 4.7 min on 16 vCPUs (Intel Xeon).", "UppASD, classical Heisenberg Monte Carlo temperature scan with the model's ground state and spin waves (2 spins and 494 couplings per cell, supercells of some thousands of spins): 4.6 min on 2 vCPUs (AMD EPYC).", "Together these used 84 vCPU-minutes."]}}